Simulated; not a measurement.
{"formula": "Ba2PdAl4Si3", "space_group": "P-4m2", "property": "Bader charges", "method": {"name": "r²SCAN, with Bader's analysis of the density", "program": "our DFT code", "known_error": "In our tests on over 100 crystals, our DFT code's and VASP's mean charges of an element differed by 0.01 e in the median, and by about 0.3 e at most, in perchlorates, where our DFT code's match a calculation with all the electrons."}, "notes": ["Sites are numbered by element in the order of the structure's list, and are given only where an element's atoms differ by 0.05 e or more.", "A Bader charge is not an oxidation state: in a salt it's usually smaller, and in an alloy it also counts how the atoms share the space.", "Our own script averages the atoms' charges, and gives any maximum of the density on a bond between two like atoms of a non-metal or metalloid to those atoms.", "Electrons between the atoms, as in an electride, count as an atom's unless the density has a maximum there."], "structure": {"cell": {"a": 4.481, "c": 10.694}, "sites": [["Ba", "2g", 0, 0.5, 0.2475], ["Pd", "1a", 0, 0, 0], ["Al", "1c", 0.5, 0.5, 0.5], ["Al", "1d", 0, 0, 0.5], ["Al", "2g", 0, 0.5, 0.8837], ["Si", "1b", 0.5, 0.5, 0], ["Si", "2g", 0, 0.5, 0.6245]], "relaxed_in": "r²SCAN", "starting_structure": "a calculated one from the Alexandria database"}, "values": {"mean_charges_e": {"Ba": 1.17, "Pd": -1.75, "Al": 1.4, "Si": -2.06}, "charges_of_unlike_sites_e": {"Al1": 1.41, "Al2": 1.43, "Al3": 1.38, "Si1": -1.59, "Si2": -2.3}, "mean_basin_volumes_Å3": {"Ba": 25.2, "Pd": 27.4, "Al": 10.9, "Si": 31.1}}, "ground_state": {"method": "r²SCAN", "program": "our DFT code", "energy_above_hull_meV_per_atom": 117, "magnetic_order": "none"}, "run_times": {"this_property": ["Our DFT code, r²SCAN single point with Bader charges (10 atoms, 384 k-points): 33 s on 4 vCPUs (AMD EPYC)."]}}